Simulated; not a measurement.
{"formula": "LiNbO2F2", "space_group": "P2_1/c", "property": "electric field gradients and quadrupole couplings", "method": {"name": "r²SCAN", "program": "dft", "known_error": "In our tests on 74 crystals, 83 quadrupole couplings of various elements lay typically 10% from the measured ones, and within 25% four times in five, though small ones can be far off."}, "notes": ["The gradients are for atoms at rest. Vzz is the tensor's principal value of largest size. A coupling is the size of eQVzz/h, for the isotope's tabulated quadrupole moment Q (Stone, IAEA, INDC(NDS)-0833, 2021). A site's number counts its element's sites in the structure's order.", "The remaining notes are on the crystal's structure and ground state.", "In a wide-gap oxide of Ti, V, Nb, Ta, Mo or W, the gap in r²SCAN is typically 0 to 15% below the measured edge of absorption, by our tests."], "caution": "Some of these results are doubtful; see the notes after them.", "structure": {"cell": {"a": 7.449, "b": 5.031, "c": 7.406, "beta": 102.43}, "sites": [["Li", "4e", 0.1487, 0.2395, 0.3341], ["Nb", "4e", 0.3323, 0.7325, 0.1619], ["O", "4e", 0.3052, 0.605, 0.929], ["O", "4e", 0.4433, 0.0743, 0.8016], ["F", "4e", 0.0892, 0.5778, 0.1925], ["F", "4e", 0.1889, 0.0644, 0.0825]], "relaxed_in": "r²SCAN", "starting_structure": "a calculated one from the Materials Project"}, "values": {"sites": {"Li": {"Vzz_1e21_V_per_m2": 0.036, "asymmetry": 0.81, "isotope": "7Li", "quadrupole_coupling_size_MHz": 0.035, "highest_NQR_line_MHz": 0.019}, "Nb": {"Vzz_1e21_V_per_m2": -5.11, "asymmetry": 0.55, "Vzz_axis": "at 29° to its shortest bond (to O)", "isotope": "93Nb", "quadrupole_coupling_size_MHz": 39.5, "highest_NQR_line_MHz": 6.42}, "O1": {"Vzz_1e21_V_per_m2": 1.55, "asymmetry": 0.81, "isotope": "17O", "quadrupole_coupling_size_MHz": 0.958, "highest_NQR_line_MHz": 0.261}, "O2": {"Vzz_1e21_V_per_m2": -1.99, "asymmetry": 1.0, "isotope": "17O", "quadrupole_coupling_size_MHz": 1.23, "highest_NQR_line_MHz": 0.326}, "F1": {"Vzz_1e21_V_per_m2": 5.38, "asymmetry": 0.92}, "F2": {"Vzz_1e21_V_per_m2": 5.27, "asymmetry": 0.39}}}, "ground_state": {"method": "r²SCAN", "program": "dft", "energy_above_hull_meV_per_atom": 9, "magnetic_order": "none"}, "notes_on_the_results": {"notes": ["By Löwdin's projections, Nb's d orbitals hold 2.92 electrons, and dxy + dx²−y² − (dxz + dyz)/2 − dz² is −0.15, with z along the axis of Vzz. These counts move charge from anions to cations, so they compare only between sites with like neighbours, and to about 0.03 electron. A positive imbalance makes Vzz more positive, but uneven p orbitals, which aren't counted, often outweigh it.", "Where the asymmetry is near 1, Vzz's sign and axis say little."]}, "run_times": {"this_property": ["r²SCAN single point with electric field gradients (24 atoms, 144 k-points): 7 s on 16 vCPUs (Intel Xeon).", "r²SCAN single point (24 atoms, 144 k-points): 11 s on 16 vCPUs (Intel Xeon).", "Together these used 4.8 vCPU-minutes."]}}